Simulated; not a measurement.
{"layers_of": "Br", "formula": "Br", "series": "Only the coverage changes.", "face": "HfN(100)", "about": "Part of a network of reactions for the thermal atomic layer deposition of HfN on itself. The slab was cut from the crystal at rev-vdW-DF2's lattice (a = 4.529 Å), and is 6.9 Å thick, with its lowest 50% of atoms held and Hf and N outermost. In rev-vdW-DF2 it had the lowest surface energy of 6 endings with the film's own formula, of 6 low-index faces that aren't polar, each in its smallest cell. In rev-vdW-DF2's tests of this slab with Cl, CO and an adatom, a finer k-mesh than the energies' moved an energy of adsorption by up to 0.02 eV (1.1%), a wider cell (where the site was the same) by 0.01 eV (0.6%), and more held layers by 0.07 eV (3.0%), where the percentages are of those energies' mean size. Its low work function can bring the program's warning of density in the vacuum, but 7.5 Å more vacuum moved the energies of NH₃, NH₂ and Br by at most 0.001 eV (0.1% of their binding). Vibrations are taken on a rigid slab, so by the reduced mass the stretch of a bond to one of its N, other than H's, can be a quarter or more too low.", "method": "Plane-wave PAW DFT in our DFT code. rev-vdW-DF2 made the structures and vibrations, from starts that learned potentials proposed, and r²SCAN+rVV10, optB88-vdW and RPBE are single points on those structures. optB88-vdW is close kin to rev-vdW-DF2, so their agreement shows little. RPBE has no dispersion, so it binds large fragments too weakly, to the slab and to each other. A star marks what is adsorbed. Energies are electronic, with no zero-point energy unless they say so. PET-MAD ran with D3 dispersion. The slab is Hf40N40, with its lowest 40 atoms held, in a cell of 1.03 nm² by 22.5 Å, with a dipole correction. Its k-mesh is 2×2 shifted for structures and 3×3 for energies, which are extrapolated from a Gaussian smearing of 0.2 eV. Each energy had a search for lower electronic states. rev-vdW-DF2's also tested for a magnet, and the other methods have spin only where it found one. Each layer is the lowest that was found with every copy whole and touching the slab, and with no atom of the slab over about 1.8 Å from its site. It has to repeat with the cell, so an order that doesn't fit is missed. Copies may not come within bonding distance, of about 1.25 single bonds, except by metal, Si or B atoms, or as bare P. Nothing here tests a layer against breaking up, or against a compound of the film.", "known_errors": ["Against 9 binding energies of H, O and small molecules on Ru, Rh and Ir, derived from measurements, the mean absolute error was 0.33 eV (29% of the mean size) in rev-vdW-DF2, 0.49 (43%) in r²SCAN+rVV10, 0.33 (29%) in optB88-vdW and 0.29 (25%) in RPBE. In rev-vdW-DF2, all of them were too strong. RPBE's error is mostly that of NH₃ and two alkanes, which it binds too weakly or not at all. In rev-vdW-DF2, 7 differences between them of over 0.2 eV (0.61 on average) were 25% off, and 100% had the right sign. So rev-vdW-DF2 missed our pass mark (0.2 eV and 25%, with differences under 50% off and 85% right in sign). Trends between faces are barely tested. No measured case had a halogen, a precursor or a large ligand, or was on Mo or a compound.", "Against the 7 densest layers seen in vacuum on Ru and Rh, the mean absolute error was 0.10 of a layer (17% of the mean size) in rev-vdW-DF2, 0.14 (23%) in r²SCAN+rVV10, 0.10 (17%) in optB88-vdW and 0.08 (14%) in RPBE. Ours end where one more molecule binds by under 30 kT, partly at assumed temperatures, and Cl's and Br's were 56% and 31% too dense in rev-vdW-DF2, though slow sticking may limit the measured ones. Against 2 measured falls of binding with coverage on Ru, the mean absolute error was 0.18 eV (41% of the mean size) in rev-vdW-DF2, 0.15 (34%) in r²SCAN+rVV10, 0.18 (40%) in optB88-vdW and 0.07 (16%) in RPBE. So rev-vdW-DF2 met our pass mark (20% in the layers, and 0.2 eV and 50% in the falls). No measured case was of a large ligand, or on Mo or a compound.", "For 42 random fragments and faces, a search twice as long from another seed differed by 0.010 eV a copy on average over 216 counts (4% of their mean change with coverage), and 0.24 at worst, where no atom of the slab had moved by over 0.8 Å. Where one had, it was 0.037 eV a copy on average over 69 counts (11% of their mean change with coverage), and 0.23 at worst.", "In 54 random cases with no spin in the narrower cells, VASP's r²SCAN+rVV10 gave the changes in a copy's mean energy with coverage within 0.011 eV of this program's on average (2.4% of their mean size), and 0.05 eV at worst."], "search": "At each count the learned potential PET-MAD began 48 to 80 relaxations, of ordered and random arrangements and of changes to the lowest. Another learned potential also ranked the lowest, with short anneals. DFT relaxed up to 4 of each count, and a lower one may exist.", "reaction": "½ Br2(g) → Br*", "how_to_read": "A further copy's energy is the mean for those added since the row before. Structures have z from the clean slab's highest atom. Only the last listed copy vibrates, with everything else still, and it needn't be a typical one.", "clean_face_in_rev-vdW-DF2": {"sides_Å": [[10.13, 0.0], [0.0, 10.13]], "repeats_of_its_smallest_cell": 10, "work_function_eV": 2.87, "highest_atoms_Å": "Hf 6.09 7.09 -2.32; Hf 7.10 4.05 -2.32; Hf 8.11 1.01 -2.32; Hf 3.05 6.08 -2.32; Hf 4.06 3.04 -2.32; Hf 5.07 0.00 -2.32; Hf 0.01 5.06 -2.32; Hf 1.02 2.03 -2.32; Hf 2.03 9.12 -2.32; Hf 9.12 8.10 -2.32; N 7.10 9.12 -2.30; N 8.11 6.08 -2.30; N 9.13 3.04 -2.30; N 4.06 8.10 -2.30; N 5.07 5.06 -2.30; N 6.09 2.03 -2.30; N 1.02 7.09 -2.30; N 2.03 4.05 -2.30; N 3.05 1.01 -2.30; N 0.01 0.00 -2.30; Hf 7.10 9.11 -0.14; Hf 8.11 6.08 -0.14; Hf 9.12 3.04 -0.14; Hf 4.06 8.10 -0.14; Hf 5.07 5.06 -0.14; Hf 6.09 2.02 -0.14; Hf 1.02 7.09 -0.14; Hf 2.03 4.05 -0.14; Hf 3.05 1.01 -0.14; Hf 0.01 0.00 -0.14; N 6.09 7.09 0.00; N 7.10 4.05 0.00; N 8.11 1.01 0.00; N 3.05 6.08 0.00; N 4.06 3.04 0.00; N 5.07 0.00 0.00; N 0.01 5.06 0.00; N 1.02 2.02 0.00; N 2.04 9.11 0.00; N 9.13 8.10 0.00"}, "layers": [{"copies": 1, "per_nm²": 1.0, "each_further_copy_eV": {"rev-vdW-DF2": -3.02, "r²SCAN+rVV10": -3.45, "optB88-vdW": -3.13, "RPBE": -2.81, "range": "0.64 eV, 21% of their mean size (0.43 eV without RPBE)", "signs": "agree"}, "in_rev-vdW-DF2": {"copies_by_their_bonds": {"Br to 1 Hf": 1}, "bonds_to_the_slab_Å": {"Br–Hf": "2.63"}, "mean_bader_charge_e": -0.7, "work_function_eV": 3.67, "largest_move_of_a_slab_atom_Å": 0.18, "the_last_copy's_wavenumbers_cm-1": "40 40 161", "structure_Å": "Br 6.09 2.03 2.68"}}, {"copies": 2, "per_nm²": 1.9, "each_further_copy_eV": {"rev-vdW-DF2": -2.9, "r²SCAN+rVV10": -3.31, "optB88-vdW": -3.02, "RPBE": -2.66, "range": "0.65 eV, 22% of their mean size (0.41 eV without RPBE)", "signs": "agree"}, "mean_of_all_copies_eV": {"rev-vdW-DF2": -2.96, "r²SCAN+rVV10": -3.38, "optB88-vdW": -3.08, "RPBE": -2.74}, "in_rev-vdW-DF2": {"copies_by_their_bonds": {"Br to 1 Hf": 2}, "bonds_to_the_slab_Å": {"Br–Hf": "2.61"}, "to_the_nearest_other_copy_Å": "7.16", "mean_bader_charge_e": -0.68, "work_function_eV": 4.41, "largest_move_of_a_slab_atom_Å": 0.19, "the_last_copy's_wavenumbers_cm-1": "40 40 168", "structure_Å": "Br 0.01 10.13 2.66; Br 5.07 5.07 2.66"}}, {"copies": 4, "per_nm²": 3.9, "each_further_copy_eV": {"rev-vdW-DF2": -2.77, "r²SCAN+rVV10": -3.16, "optB88-vdW": -2.9, "RPBE": -2.42, "range": "0.74 eV, 26% of their mean size (0.39 eV without RPBE)", "signs": "agree"}, "mean_of_all_copies_eV": {"rev-vdW-DF2": -2.87, "r²SCAN+rVV10": -3.27, "optB88-vdW": -2.99, "RPBE": -2.58}, "in_rev-vdW-DF2": {"copies_by_their_bonds": {"Br to 1 Hf": 4}, "bonds_to_the_slab_Å": {"Br–Hf": "2.55"}, "to_the_nearest_other_copy_Å": "4.52 to 4.53", "mean_bader_charge_e": -0.6, "work_function_eV": 5.17, "largest_move_of_a_slab_atom_Å": 0.23, "the_last_copy's_wavenumbers_cm-1": "42 42 185", "structure_Å": "Br 4.06 8.10 2.64; Br 0.01 0.00 2.64; Br 8.11 6.08 2.64; Br 2.03 4.05 2.64"}}, {"copies": 5, "per_nm²": 4.9, "each_further_copy_eV": {"rev-vdW-DF2": -2.74, "r²SCAN+rVV10": -3.12, "optB88-vdW": -2.88, "RPBE": -2.34, "range": "0.78 eV, 28% of their mean size (0.38 eV without RPBE)", "signs": "agree"}, "mean_of_all_copies_eV": {"rev-vdW-DF2": -2.84, "r²SCAN+rVV10": -3.24, "optB88-vdW": -2.97, "RPBE": -2.53}, "in_rev-vdW-DF2": {"copies_by_their_bonds": {"Br to 1 Hf": 5}, "bonds_to_the_slab_Å": {"Br–Hf": "2.54"}, "to_the_nearest_other_copy_Å": "4.53", "mean_bader_charge_e": -0.58, "work_function_eV": 5.43, "largest_move_of_a_slab_atom_Å": 0.24, "the_last_copy's_wavenumbers_cm-1": "42 42 189", "structure_Å": "Br 4.06 8.10 2.63; Br 0.01 0.00 2.63; Br 8.11 6.08 2.63; Br 6.09 2.03 2.63; Br 2.04 4.05 2.63"}}, {"copies": 6, "per_nm²": 5.8, "each_further_copy_eV": {"rev-vdW-DF2": -2.12, "r²SCAN+rVV10": -2.47, "optB88-vdW": -2.22, "RPBE": -1.4, "range": "1.07 eV, 52% of their mean size (0.35 eV without RPBE)", "signs": "agree"}, "mean_of_all_copies_eV": {"rev-vdW-DF2": -2.72, "r²SCAN+rVV10": -3.11, "optB88-vdW": -2.84, "RPBE": -2.34}, "in_rev-vdW-DF2": {"copies_by_their_bonds": {"Br to 1 Hf": 4, "Br to 2 Hf": 2}, "bonds_to_the_slab_Å": {"Br–Hf": "2.54 to 2.80"}, "to_the_nearest_other_copy_Å": "3.59 to 3.81", "mean_bader_charge_e": -0.57, "work_function_eV": 5.39, "largest_move_of_a_slab_atom_Å": 0.39, "the_last_copy_is_bonded": "Br to 2 Hf", "the_last_copy's_wavenumbers_cm-1": "82 90 163", "structure_Å": "Br 9.00 3.34 2.61; Br 5.01 5.37 2.60; Br 7.23 8.82 2.61; Br 4.75 1.58 2.40; Br 1.09 6.78 2.60; Br 1.34 0.44 2.40"}}, {"copies": 7, "per_nm²": 6.8, "each_further_copy_eV": {"rev-vdW-DF2": -2.15, "r²SCAN+rVV10": -2.53, "optB88-vdW": -2.25, "RPBE": -1.41, "range": "1.12 eV, 54% of their mean size (0.38 eV without RPBE)", "signs": "agree"}, "mean_of_all_copies_eV": {"rev-vdW-DF2": -2.64, "r²SCAN+rVV10": -3.03, "optB88-vdW": -2.76, "RPBE": -2.21}, "in_rev-vdW-DF2": {"copies_by_their_bonds": {"Br to 1 Hf": 4, "Br to 2 Hf": 3}, "bonds_to_the_slab_Å": {"Br–Hf": "2.52 to 2.92"}, "to_the_nearest_other_copy_Å": "3.52 to 3.80", "mean_bader_charge_e": -0.56, "work_function_eV": 5.38, "largest_move_of_a_slab_atom_Å": 0.39, "the_last_copy_is_bonded": "Br to 2 Hf", "the_last_copy's_wavenumbers_cm-1": "79 95 168", "structure_Å": "Br 7.67 6.05 2.58; Br 2.86 0.70 2.58; Br 8.77 9.70 2.36; Br 6.39 2.16 2.58; Br 3.80 4.69 2.41; Br 1.30 7.19 2.56; Br 0.28 3.42 2.41"}}, {"copies": 8, "per_nm²": 7.8, "each_further_copy_eV": {"rev-vdW-DF2": -2.47, "r²SCAN+rVV10": -2.82, "optB88-vdW": -2.6, "RPBE": -1.85, "range": "0.97 eV, 40% of their mean size (0.35 eV without RPBE)", "signs": "agree"}, "mean_of_all_copies_eV": {"rev-vdW-DF2": -2.62, "r²SCAN+rVV10": -3.0, "optB88-vdW": -2.74, "RPBE": -2.16}, "in_rev-vdW-DF2": {"copies_by_their_bonds": {"Br to 2 Hf": 4, "Br to 1 Hf": 4}, "bonds_to_the_slab_Å": {"Br–Hf": "2.52 to 2.85"}, "to_the_nearest_other_copy_Å": "3.53", "mean_bader_charge_e": -0.55, "work_function_eV": 5.41, "largest_move_of_a_slab_atom_Å": 0.41, "the_last_copy_is_bonded": "Br to 1 Hf", "the_last_copy's_wavenumbers_cm-1": "55 81 191", "structure_Å": "Br 5.83 8.72 2.41; Br 4.76 4.97 2.56; Br 7.35 2.42 2.41; Br 10.90 3.66 2.41; Br 2.29 7.48 2.41; Br 9.83 10.03 2.56; Br 3.36 1.11 2.56; Br 8.42 6.17 2.56"}}, {"copies": 9, "per_nm²": 8.8, "each_further_copy_eV": {"rev-vdW-DF2": -1.19, "r²SCAN+rVV10": -1.43, "optB88-vdW": -1.27, "RPBE": -0.45, "range": "0.98 eV, 90% of their mean size (0.24 eV without RPBE)", "signs": "agree"}, "mean_of_all_copies_eV": {"rev-vdW-DF2": -2.46, "r²SCAN+rVV10": -2.83, "optB88-vdW": -2.58, "RPBE": -1.97}, "in_rev-vdW-DF2": {"copies_by_their_bonds": {"Br to 1 Hf": 5, "Br to 2 Hf": 4}, "bonds_to_the_slab_Å": {"Br–Hf": "2.48 to 2.96"}, "to_the_nearest_other_copy_Å": "3.31 to 3.38", "mean_bader_charge_e": -0.52, "work_function_eV": 5.44, "largest_move_of_a_slab_atom_Å": 0.43, "the_last_copy_is_bonded": "Br to 2 Hf", "the_last_copy's_wavenumbers_cm-1": "102 131 173", "structure_Å": "Br 6.64 8.91 2.55; Br 3.12 4.42 2.41; Br 6.22 2.20 2.57; Br 9.59 3.24 2.55; Br 2.98 7.73 2.41; Br 10.01 9.95 2.57; Br 3.05 1.01 2.57; Br 9.76 6.59 2.45; Br 6.47 5.57 2.45"}}, {"copies": 10, "per_nm²": 9.7, "each_further_copy_eV": {"rev-vdW-DF2": 0.62, "r²SCAN+rVV10": 0.48, "optB88-vdW": 0.67, "RPBE": 1.61, "range": "1.13 eV, 134% of their mean size (0.19 eV without RPBE)", "signs": "agree"}, "mean_of_all_copies_eV": {"rev-vdW-DF2": -2.15, "r²SCAN+rVV10": -2.5, "optB88-vdW": -2.25, "RPBE": -1.61}, "in_rev-vdW-DF2": {"copies_by_their_bonds": {"Br to 2 Hf": 10}, "bonds_to_the_slab_Å": {"Br–Hf": "2.71"}, "to_the_nearest_other_copy_Å": "3.20", "mean_bader_charge_e": -0.53, "work_function_eV": 5.22, "largest_move_of_a_slab_atom_Å": 0.35, "the_last_copy's_wavenumbers_cm-1": "131 135 164", "structure_Å": "Br 4.57 1.52 2.39; Br 3.55 4.56 2.39; Br 9.63 6.58 2.39; Br 2.54 7.60 2.39; Br 6.59 5.57 2.39; Br 8.62 9.62 2.39; Br 7.61 2.53 2.39; Br 5.58 8.61 2.39; Br 1.53 0.51 2.39; Br 0.51 3.54 2.39"}}, {"copies": 11, "per_nm²": 10.7, "mean_of_all_copies_eV": {"rev-vdW-DF2": -1.79, "r²SCAN+rVV10": -2.11, "optB88-vdW": -1.89, "RPBE": -1.27}, "in_rev-vdW-DF2": {"copies_by_their_bonds": {"Br to 2 Hf": 8, "Br to 1 Hf": 3}, "bonds_to_the_slab_Å": {"Br–Hf": "2.49 to 2.98"}, "to_the_nearest_other_copy_Å": "2.97 to 3.20", "mean_bader_charge_e": -0.49, "work_function_eV": 5.54, "largest_move_of_a_slab_atom_Å": 0.87, "the_last_copy_is_bonded": "Br to 2 Hf", "the_last_copy's_wavenumbers_cm-1": "128 176 203", "structure_Å": "Br 1.83 6.75 3.22; Br 7.10 9.11 2.56; Br 10.27 9.43 2.40; Br 3.55 4.34 2.33; Br 7.96 2.43 2.45; Br 9.09 6.48 2.46; Br 0.52 3.77 2.33; Br 3.92 8.78 2.40; Br 2.23 1.34 3.21; Br 6.24 5.68 2.45; Br 5.10 1.62 2.46"}}], "denser_layers": "The search stopped once further copies bound over 3.5 eV more weakly than a lone one on PET-MAD. Beyond 9 in the cell further copies bind over 3.5 eV more weakly than a lone one in rev-vdW-DF2, so those rows are forced packings. A real layer may saturate well before that, or take up more by rebuilding the face further.", "unevenness": "In rev-vdW-DF2 these counts lie above patches of a thinner and a denser layer: 7 (0.23 eV a cell). Either the copies gather into islands, or the denser layer rebuilds the face, or the cell or the search missed a lower arrangement.", "lower_structures": ["In rev-vdW-DF2, with 11 in the cell, a start in which two copies came within bonding distance ended 0.62 eV a cell lower, so that layer is at best metastable."], "whether_the_methods_agree_on_further_copies": {"margin_eV": 0.05, "on_each_member's_sign": {"agree": 9, "disagree": 0}, "on_each_pair's_order": {"agree": 34, "disagree": 0, "too_close_to_tell": 2}}, "doubts": ["Some of these results are doubtful; see the notes after them."], "notes_on_the_results": {"doubts": ["With 11 in the cell, atoms of the slab move by up to 0.9 Å, which the listed structures don't show. So those energies include a lifting of atoms or a rebuilding of the face, which wasn't searched for itself. They can lie several eV a cell above the lowest, so no further copy's energy is listed between such a row and the next."]}, "run_times": ["a search for a fragment's layers with the learned potential PET-MAD (92 atoms): 1,533 s on 16 vCPUs (AMD EPYC).", "anneals by molecular dynamics, and relaxations with a learned potential, and not DFT, 10 runs (81 to 91 atoms): 34 to 108 s each on one shared H100.", "relaxations with a learned potential, and not DFT, 10 runs (81 to 91 atoms): 1 to 2 s each on one shared H100.", "rev-vdW-DF2 relaxation of a slab in our DFT code, 39 runs (80 to 91 atoms): 41 to 752 s each on 16 vCPUs (AMD EPYC, Intel Xeon).", "rev-vdW-DF2 single point on a slab in our DFT code, with a search for lower electronic states, 12 runs (80 to 91 atoms): 29 to 1,461 s each on 16 vCPUs (AMD EPYC, Intel Xeon).", "r²SCAN+rVV10 single point on a slab in our DFT code, with a search for lower electronic states, 11 runs (80 to 91 atoms): 159 to 698 s each on 16 vCPUs (AMD EPYC, Intel Xeon).", "optB88-vdW single point on a slab in our DFT code, with a search for lower electronic states, 11 runs (80 to 91 atoms): 42 to 318 s each on 16 vCPUs (AMD EPYC, Intel Xeon).", "RPBE single point on a slab in our DFT code, with a search for lower electronic states, 11 runs (80 to 91 atoms): 44 to 148 s each on 16 vCPUs (AMD EPYC, Intel Xeon).", "rev-vdW-DF2 force constants of an adsorbate by finite differences in our DFT code, 10 runs (81 to 91 atoms): 93 to 199 s each on 16 vCPUs (AMD EPYC, Intel Xeon)."]}